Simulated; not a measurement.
{"material": "amorphous La₃₈Hf₂₆Si₁₉Al₁₇ oxide", "family": "amorphous high-κ oxides", "design": {"base": "La", "second": "Al", "second_percent": 17, "third": "Si", "third_percent": 19, "fourth": "Hf", "fourth_percent": 26, "nitrogen": 0}, "nominal_atomic_percent": {"Al": 6.24, "Hf": 9.54, "La": 13.94, "O": 63.3, "Si": 6.97}, "method": "One cell of this glass, which learned potentials quenched from the melt and DFT then relaxed. One cell's values scatter about the glass's. Springs kept the hot anions from pairing. So fast a quench leaves more disorder than a real glass has, and the composition may really crystallise or unmix. VASP then calculated the cells in r²SCAN+rVV10 at one k-point, without spin. A cell counts as relaxed if no force is over 0.15 eV/Å. A learned potential proposes how the ions follow a strain or a field, and directions in which it slides are pinned. That can leave one cell's modulus a fifth too high. The moduli are Voigt's averages, an upper bound. Neighbours are counted within 1.32 times the cation's usual distance to its three nearest anions, and their means are over the cations. The mean bond length averages each kind of bond's median. The formation energy is from the elements' crystals and molecules, whose runs had their own cutoff and k-meshes, with no correction. The electrons' responses are plain r²SCAN's. The spectrum is of independent electrons on a finer mesh, with the empty bands raised by HSE06's shift. Tauc's line is fitted where α is 30,000 to 200,000 per cm, and no gap is given where it ends well below the cells' lowest transitions. The index is at 633 nm, from ε∞ in a finite field, with that spectrum's dispersion.", "check_against_measurements": {"summary": "Against measurements on dense films and bulk glasses of oxides and oxynitrides, this method's mean error, and its root-mean-square error in a change, were: density 1% low and 5% (45 cases); Young's modulus 18% low and 21% (29 cases); index 1% high and 3% (34 cases); dielectric constant κ 3% low and 37% (76 cases); Tauc gap 13% low and 23% (31 cases, and 1 with no value). Over amorphous materials of all sorts, they were 1% high and 2% for 50 bond lengths, and 1% high and 13% for 53 coordination numbers. No formation energy or thermal conductivity was compared.", "properties": {"density": {"bar": "met", "least_change_taken_as_resolved": "12%"}, "Young's modulus": {"bar": "missed, with an error in a change of 21% (23% among films), against a bar of 11% and 64% for predicting no change", "least_change_taken_as_resolved": "26%"}, "refractive index": {"bar": "missed, with an error in a change of 4.1% among films, against a bar of 3.5% and 19% for predicting no change", "least_change_taken_as_resolved": "7%"}, "dielectric constant κ": {"bar": "missed, with an error in a change of 37% (45% among films), against a bar of 15% and 90% for predicting no change", "least_change_taken_as_resolved": "57%"}, "Tauc gap": {"bar": "missed, with an error in a change of 23%, against a bar of 9% and 39% for predicting no change", "least_change_taken_as_resolved": "26%"}, "mean bond length": {"bar": "missed, with an error in a change of 2.7% among films, against a bar of 2% and 22% for predicting no change", "least_change_taken_as_resolved": "4%"}, "mean coordination number": {"bar": "missed, with an error in a change of 13% (15% among films), against a bar of 10% and 69% for predicting no change", "least_change_taken_as_resolved": "17%"}}}, "atoms_in_the_cell": {"Al": 6, "Hf": 9, "La": 14, "O": 62, "Si": 7}, "density_g_per_cm3": 5.972, "youngs_modulus_gpa": 98.232, "mean_coordination": 5.694, "mean_bond_length_angstrom": 2.182, "formation_energy_ev_per_atom": -3.549, "bulk_modulus_gpa": 86.717, "shear_modulus_gpa": 37.459, "failures": [], "structure_from_the_learned_potential": {"cubic_cell_side_angstrom": 11.104, "positions_angstrom": {"Al": [[1.94, 6.084, 1.406], [1.617, 2.126, 3.822], [8.224, 1.054, 4.771], [1.494, 10.969, 8.612], [3.345, 3.348, 1.591], [0.148, 4.229, 6.548]], "Hf": [[7.943, 2.838, 9.847], [8.313, 5.82, 8.098], [9.802, 2.197, 1.806], [2.451, 2.39, 7.125], [0.543, 10.92, 0.225], [8.314, 4.181, 5.198], [4.235, 1.205, 9.89], [9.901, 1.431, 7.727], [8.544, 5.47, 0.806]], "La": [[3.391, 8.7, 10.662], [10.722, 7.474, 10.091], [1.907, 7.627, 4.33], [9.427, 8.874, 6.066], [6.262, 1.988, 7.056], [4.317, 4.558, 5.035], [5.481, 6.736, 2.231], [3.442, 10.752, 2.839], [5.014, 4.485, 9.58], [4.772, 9.722, 6.534], [0.712, 3.405, 10.222], [8.945, 8.81, 2.02], [8.102, 10.037, 9.478], [6.399, 2.896, 2.062]], "O": [[0.141, 0.791, 9.238], [4.381, 2.675, 0.361], [1.083, 0.445, 3.999], [0.261, 3.124, 3.263], [5.436, 6.737, 4.629], [4.274, 3.357, 7.097], [2.201, 0.439, 7.159], [3.126, 6.929, 2.404], [8.439, 2.162, 3.376], [10.105, 9.657, 10.936], [5.096, 9.128, 1.748], [9.639, 4.806, 6.779], [1.659, 7.118, 0.019], [7.794, 7.892, 3.972], [5.732, 0.507, 2.327], [2.424, 10.983, 10.108], [9.531, 4.857, 3.793], [9.545, 10.576, 7.443], [4.799, 0.373, 8.095], [9.563, 10.999, 4.601], [1.86, 9.921, 1.308], [0.7, 4.99, 5.08], [5.932, 2.251, 9.518], [8.327, 1.845, 0.529], [2.907, 6.235, 6.175], [1.515, 4.437, 7.666], [3.436, 9.38, 4.635], [9.952, 3.997, 0.957], [8.06, 1.12, 8.675], [8.717, 2.268, 6.049], [6.558, 6.353, 8.979], [1.15, 6.884, 8.071], [2.761, 1.979, 2.517], [2.594, 2.75, 5.118], [4.906, 10.86, 11.089], [4.474, 4.249, 2.636], [7.43, 10.154, 0.752], [10.954, 9.077, 3.677], [7.626, 6.027, 5.931], [0.322, 2.478, 6.738], [7.051, 4.237, 11.028], [9.842, 6.99, 1.135], [9.269, 5.559, 9.838], [0.827, 9.319, 8.798], [2.725, 2.479, 9.199], [3.425, 5.849, 8.821], [2.215, 4.44, 0.812], [6.758, 0.373, 5.424], [0.737, 5.834, 2.703], [3.103, 8.71, 7.875], [4.901, 6.79, 10.932], [0.803, 8.642, 6.222], [10.35, 0.03, 2.128], [7.387, 7.281, 0.289], [9.819, 2.971, 9.088], [6.766, 8.47, 6.294], [9.052, 7.77, 8.173], [7.284, 5.164, 2.331], [6.453, 3.556, 4.913], [6.024, 8.837, 9.606], [7.312, 3.984, 8.135], [0.389, 1.751, 0.68]], "Si": [[6.257, 7.367, 10.206], [10.863, 10.696, 3.64], [0.023, 4.732, 3.628], [6.851, 7.299, 5.179], [1.535, 8.431, 7.627], [2.385, 5.854, 7.652], [5.92, 10.45, 1.205]]}}, "structure_relaxed_by_dft": {"cubic_cell_side_angstrom": 11.087, "positions_angstrom": {"Al": [[1.954, 6.08, 1.398], [1.613, 2.12, 3.821], [8.201, 1.054, 4.769], [1.488, 10.954, 8.593], [3.338, 3.338, 1.58], [0.145, 4.21, 6.535]], "Hf": [[7.919, 2.819, 9.847], [8.313, 5.799, 8.079], [9.8, 2.194, 1.812], [2.447, 2.387, 7.12], [0.543, 10.918, 0.211], [8.307, 4.154, 5.169], [4.212, 1.2, 9.877], [9.885, 1.42, 7.716], [8.541, 5.467, 0.804]], "La": [[3.389, 8.681, 10.645], [10.697, 7.463, 10.081], [1.915, 7.626, 4.321], [9.414, 8.85, 6.039], [6.256, 1.994, 7.058], [4.31, 4.548, 5.033], [5.489, 6.74, 2.24], [3.446, 10.74, 2.839], [4.997, 4.471, 9.568], [4.78, 9.679, 6.553], [0.689, 3.447, 10.204], [8.931, 8.808, 2.011], [8.106, 9.987, 9.449], [6.391, 2.902, 2.046]], "O": [[0.131, 0.778, 9.232], [4.374, 2.66, 0.353], [1.071, 0.448, 4.011], [0.256, 3.118, 3.262], [5.415, 6.728, 4.642], [4.269, 3.373, 7.101], [2.175, 0.434, 7.133], [3.137, 6.931, 2.39], [8.44, 2.2, 3.404], [10.086, 9.641, 10.919], [5.109, 9.114, 1.754], [9.618, 4.774, 6.763], [1.654, 7.106, 0.011], [7.751, 7.869, 3.919], [5.731, 0.53, 2.308], [2.426, 10.969, 10.082], [9.526, 4.88, 3.787], [9.533, 10.553, 7.411], [4.762, 0.394, 8.065], [9.52, 10.968, 4.578], [1.877, 9.926, 1.3], [0.71, 4.984, 5.078], [5.927, 2.233, 9.511], [8.293, 1.865, 0.57], [2.891, 6.232, 6.164], [1.513, 4.417, 7.653], [3.443, 9.375, 4.644], [9.936, 3.995, 0.967], [8.057, 1.096, 8.679], [8.706, 2.249, 6.057], [6.55, 6.332, 8.95], [1.128, 6.864, 8.064], [2.749, 1.971, 2.508], [2.596, 2.743, 5.111], [4.884, 10.835, 11.068], [4.453, 4.247, 2.63], [7.423, 10.15, 0.735], [10.941, 9.062, 3.671], [7.637, 6.02, 5.913], [0.32, 2.462, 6.727], [7.035, 4.239, 11.021], [9.832, 6.978, 1.149], [9.288, 5.537, 9.821], [0.811, 9.308, 8.787], [2.704, 2.476, 9.192], [3.413, 5.848, 8.818], [2.22, 4.437, 0.792], [6.732, 0.379, 5.425], [0.762, 5.816, 2.692], [3.086, 8.69, 7.878], [4.905, 6.77, 10.926], [0.786, 8.61, 6.211], [10.339, 0.044, 2.121], [7.401, 7.283, 0.258], [9.799, 2.958, 9.081], [6.791, 8.46, 6.276], [9.038, 7.751, 8.17], [7.285, 5.161, 2.336], [6.434, 3.551, 4.93], [5.999, 8.822, 9.568], [7.308, 3.971, 8.15], [0.382, 1.765, 0.662]], "Si": [[6.246, 7.35, 10.174], [10.84, 10.682, 3.637], [0.032, 4.732, 3.623], [6.847, 7.282, 5.162], [1.517, 8.414, 7.621], [2.374, 5.843, 7.644], [5.913, 10.443, 1.195]]}}, "run_times": ["melt and quench on the learned potential PET-MAD-S 1.6 (with VASP's single points, to correct its pressure), 6 runs (98 to 101 atoms): 4,040 to 12,824 s each on 4 vCPUs (AMD EPYC, Intel Xeon).", "r²SCAN+rVV10 relaxation in VASP, 6 runs (98 to 101 atoms): 375 to 1,686 s each on 16 vCPUs (AMD EPYC, Intel Xeon).", "r²SCAN response to a field in VASP, 4 runs (98 to 101 atoms): 1,722 to 3,890 s each on 16 vCPUs (AMD EPYC).", "r²SCAN+rVV10 force constants in VASP, 4 runs (98 to 101 atoms): 681 to 1,300 s each on 16 vCPUs (AMD EPYC, Intel Xeon).", "r²SCAN+rVV10 elastic constants in VASP, 6 runs (98 to 101 atoms): 1,570 to 2,872 s each on 16 vCPUs (AMD EPYC).", "HSE06 levels in VASP, 4 runs (98 to 101 atoms): 264 to 467 s each on 16 vCPUs (AMD EPYC, Intel Xeon).", "r²SCAN optical spectrum in VASP, 4 runs (98 to 101 atoms): 876 to 1,402 s each on 16 vCPUs (AMD EPYC, Intel Xeon)."]}